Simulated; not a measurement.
{"material": "amorphous Al₀.₈Dy₀.₂O₁.₅ on GaN", "family": "amorphous insulators on GaN and silicon carbide", "design": {"channel": "GaN", "host": "Al", "guest": "Dy", "share": 0.2, "nitrogen": 0}, "what": "one cell of amorphous Al₀.₈Dy₀.₂O₁.₅", "formula": "Al37Dy9O69", "method": "Quenched from the melt with the learned potential PET-MAD, which also gave the vibrations, and relaxed with its cell in r²SCAN (our DFT code). The gap with vibrations is from one snapshot, so its difference from the gap at rest is noisy. A gap is at Γ. It passes over one filled level for every 20 anions, and up to as many empty ones that are spread over fewer than ten atoms. Our DFT code is version 0.2.0, and VASP is version 6.6.1, in our patched build r10. PET-MAD gives forces in two ways, as the gradient of its energy and by a quicker direct prediction, which needn't agree with it. This cell was quenched with the gradient, and the glasses in the method's own check against measurements with the direct forces. The optical permittivity is from r²SCAN in VASP.", "check_against_measurements": {"summary": "Barriers for holes were compared with 18 photoemission values from three groups, mostly of simple oxides on GaN. A change of insulator within one group's values was 0.63 eV off, against 1.03 eV for predicting no change, but among the metal oxides alone it was hardly better than predicting no change. Barriers for electrons failed the same check (1.6 eV off, no better than no change), and oxynitrides, the interface's own dipole and the other properties are unchecked.", "properties": {"barrier for holes": {"bar": "missed, with an error in a change of 0.63 eV, where 0.5 was allowed and predicting no change gives 1.03", "least_change_taken_as_resolved": "0.65 eV"}}, "failed": {"barrier for electrons": "an error in a change of 1.63 eV, against a bar of 0.50 and 1.60 for predicting no change"}}, "known_limit": "Against 12 measured cases on GaN and SiC, ten of this method's conduction edges were within about 0.8 eV, as often high as low. MgO's was about 3 eV too low, and that of an oxide of Al and Ti 1.5 eV too high. So a change in the barrier for electrons between insulators was no better than predicting none. Where our DFT code holds a lanthanide's 4f shell in the core, it uses pslibrary's PAW files with an added f projector. That projector was set by agreement with VASP, so a repeat in VASP isn't wholly independent.", "caveats": ["The learned potential treated Dy as Y. DFT has Dy with its 4f shell in the core, so the edges leave out any 4f levels.", "By our own rule, a cell is partly crystallised if its cations' strongest Bragg peak is over half a perfect crystal's. Glassy ones have 0.15 to 0.4 of it, and some lie between.", "The hybrid's gaps of these glasses can miss those of real films by about 2 eV either way. Silica's is 9.9 eV against a measured 8.9 (Afanas'ev and Stesmans, 2000), and MgO's barriers on GaN are 2.3 eV for holes and 0.1 for electrons, against a measured 1.2 and 2.8 (Supardan and colleagues, 2019)."], "quench_ps": 13.8, "partly_crystallised": false, "density_g_cm3": 4.007, "optical_permittivity_zz": 2.784, "gap_ev": {"r2scan": 4.413, "hse06": 5.488, "dielectric_dependent_pbe0": 7.298, "dielectric_dependent_pbe0_with_vibrations": 6.999}, "cations": {"Al": {"anions_around": 4.27, "median_bond_angstrom": 1.781}, "Dy": {"anions_around": 6.667, "median_bond_angstrom": 2.346}}, "largest_force_left_ev_angstrom": 0.031, "structure_from_learned_potential": {"lattice_angstrom": [[11.359, 0.0, 0.0], [0.0, 11.359, 0.0], [0.0, 0.0, 11.359]], "sites_fractional": [["O", 0.8784, 0.68, 0.0712], ["Al", 0.0694, 0.4913, 0.9744], ["Al", 0.6884, 0.2266, 0.5847], ["O", 0.1885, 0.1775, 0.3526], ["O", 0.9501, 0.9067, 0.5241], ["O", 0.9012, 0.8482, 0.8927], ["O", 0.8529, 0.2338, 0.1311], ["Al", 0.9585, 0.954, 0.9948], ["O", 0.1941, 0.4255, 0.2986], ["O", 0.2714, 0.7924, 0.4776], ["O", 0.6661, 0.1071, 0.4972], ["O", 0.199, 0.1367, 0.6786], ["O", 0.8499, 0.9471, 0.1075], ["O", 0.0538, 0.3561, 0.7308], ["O", 0.3087, 0.9883, 0.2252], ["Al", 0.202, 0.5898, 0.2128], ["Dy", 0.4991, 0.5708, 0.2645], ["O", 0.4488, 0.1668, 0.3931], ["O", 0.5402, 0.6101, 0.0733], ["Dy", 0.3867, 0.5346, 0.6842], ["Al", 0.9716, 0.0269, 0.4386], ["Al", 0.1751, 0.4355, 0.4579], ["Al", 0.5401, 0.2522, 0.0601], ["Dy", 0.5879, 0.8079, 0.623], ["Al", 0.5526, 0.2789, 0.3728], ["O", 0.4629, 0.876, 0.1], ["Al", 0.4629, 0.9986, 0.1963], ["Al", 0.962, 0.9237, 0.2229], ["Al", 0.5369, 0.4825, 0.9733], ["O", 0.4144, 0.7317, 0.6599], ["O", 0.8536, 0.4817, 0.7178], ["O", 0.4279, 0.5506, 0.8801], ["O", 0.2144, 0.015, 0.9312], ["O", 0.5586, 0.9605, 0.3164], ["O", 0.8299, 0.2713, 0.8572], ["Al", 0.6748, 0.2877, 0.8518], ["O", 0.6722, 0.2332, 0.2834], ["O", 0.6552, 0.7621, 0.2108], ["O", 0.7167, 0.8116, 0.4693], ["Al", 0.8459, 0.8007, 0.5621], ["O", 0.2214, 0.314, 0.5473], ["Al", 0.3551, 0.6611, 0.4527], ["O", 0.0072, 0.5931, 0.8758], ["O", 0.636, 0.4389, 0.8448], ["Al", 0.5668, 0.7658, 0.0738], ["O", 0.6581, 0.5202, 0.3636], ["O", 0.8391, 0.2726, 0.6026], ["O", 0.2477, 0.0206, 0.485], ["Al", 0.5645, 0.0806, 0.8155], ["Al", 0.296, 0.6218, 0.9349], ["Al", 0.8128, 0.171, 0.2686], ["Al", 0.2734, 0.0479, 0.7868], ["O", 0.6089, 0.3424, 0.5105], ["O", 0.0771, 0.538, 0.1218], ["O", 0.6289, 0.5795, 0.6375], ["Al", 0.9624, 0.6382, 0.2023], ["O", 0.0235, 0.1551, 0.5062], ["Al", 0.3017, 0.7721, 0.7581], ["Al", 0.9015, 0.3381, 0.7332], ["O", 0.4174, 0.0864, 0.8008], ["O", 0.9547, 0.6861, 0.5694], ["Dy", 0.0465, 0.5556, 0.6738], ["Dy", 0.2618, 0.8668, 0.0616], ["O", 0.8991, 0.5032, 0.2428], ["O", 0.2626, 0.6668, 0.0852], ["Al", 0.7895, 0.8007, 0.1298], ["Al", 0.9083, 0.2369, 0.9882], ["O", 0.0769, 0.9484, 0.3375], ["O", 0.6353, 0.2018, 0.7273], ["O", 0.1703, 0.2215, 0.1187], ["O", 0.7581, 0.6647, 0.8505], ["O", 0.6325, 0.3827, 0.068], ["Al", 0.8961, 0.6879, 0.9194], ["O", 0.4751, 0.9502, 0.5482], ["Al", 0.6163, 0.8149, 0.3518], ["O", 0.2198, 0.4794, 0.9482], ["Al", 0.2122, 0.0255, 0.3344], ["O", 0.0673, 0.9103, 0.0995], ["O", 0.9929, 0.1068, 0.9636], ["Dy", 0.0316, 0.3544, 0.2049], ["O", 0.8919, 0.2836, 0.3453], ["O", 0.2089, 0.2434, 0.8806], ["O", 0.5009, 0.7282, 0.4061], ["Dy", 0.3202, 0.2568, 0.241], ["O", 0.2156, 0.5704, 0.5287], ["Al", 0.1955, 0.287, 0.7166], ["O", 0.3229, 0.3713, 0.7504], ["O", 0.0238, 0.4255, 0.4968], ["Al", 0.5981, 0.5024, 0.5048], ["O", 0.4685, 0.1456, 0.144], ["Al", 0.1497, 0.1474, 0.9854], ["O", 0.0922, 0.6722, 0.2877], ["O", 0.4293, 0.3499, 0.0009], ["O", 0.3318, 0.7773, 0.9062], ["O", 0.6897, 0.8176, 0.9986], ["O", 0.8811, 0.0411, 0.3134], ["Al", 0.5356, 0.0489, 0.4459], ["Al", 0.3258, 0.9115, 0.5585], ["Al", 0.1867, 0.1635, 0.5186], ["Al", 0.9468, 0.2933, 0.4882], ["O", 0.7685, 0.816, 0.6913], ["Al", 0.721, 0.5462, 0.7589], ["O", 0.3237, 0.6187, 0.3054], ["O", 0.4755, 0.3762, 0.2774], ["Dy", 0.0834, 0.7662, 0.4469], ["O", 0.4445, 0.5303, 0.4966], ["O", 0.998, 0.3593, 0.003], ["O", 0.6096, 0.1781, 0.9414], ["Dy", 0.7423, 0.4124, 0.2289], ["Al", 0.7399, 0.838, 0.8458], ["O", 0.226, 0.6351, 0.7682], ["O", 0.2643, 0.9104, 0.7032], ["Al", 0.3089, 0.3612, 0.9045], ["O", 0.8979, 0.7842, 0.258], ["O", 0.6257, 0.9397, 0.8011]]}, "structure_after_r2scan": {"lattice_angstrom": [[11.503, 0.129, -0.177], [0.129, 11.18, -0.112], [-0.177, -0.112, 11.492]], "sites_fractional": [["O", 0.8817, 0.6788, 0.0668], ["Al", 0.0717, 0.4897, 0.9755], ["Al", 0.6829, 0.2238, 0.5894], ["O", 0.1873, 0.1594, 0.3635], ["O", 0.9506, 0.8959, 0.5165], ["O", 0.9052, 0.8502, 0.8948], ["O", 0.8537, 0.236, 0.1294], ["Al", 0.967, 0.9572, 0.996], ["O", 0.1808, 0.4007, 0.3221], ["O", 0.2815, 0.7743, 0.4715], ["O", 0.6636, 0.0983, 0.5068], ["O", 0.1923, 0.1339, 0.6848], ["O", 0.8604, 0.9516, 0.1038], ["O", 0.0449, 0.349, 0.7377], ["O", 0.3172, 0.9866, 0.2357], ["Al", 0.1996, 0.6146, 0.1948], ["Dy", 0.5037, 0.5496, 0.234], ["O", 0.4533, 0.1589, 0.3924], ["O", 0.5334, 0.6247, 0.0572], ["Dy", 0.3528, 0.5475, 0.6673], ["Al", 0.9773, 0.0163, 0.4355], ["Al", 0.153, 0.4243, 0.4705], ["Al", 0.5354, 0.2616, 0.0683], ["Dy", 0.5958, 0.807, 0.631], ["Al", 0.5551, 0.2711, 0.3687], ["O", 0.4706, 0.8899, 0.0991], ["Al", 0.4681, 0.0062, 0.2035], ["Al", 0.9734, 0.921, 0.2204], ["Al", 0.5323, 0.4906, 0.9666], ["O", 0.4157, 0.7477, 0.6658], ["O", 0.8443, 0.4745, 0.7207], ["O", 0.4157, 0.5453, 0.8707], ["O", 0.219, 0.0239, 0.9303], ["O", 0.5657, 0.9577, 0.3183], ["O", 0.8279, 0.2694, 0.8603], ["Al", 0.6749, 0.2909, 0.8555], ["O", 0.6762, 0.2275, 0.2832], ["O", 0.6678, 0.7675, 0.1998], ["O", 0.7099, 0.8001, 0.4703], ["Al", 0.8439, 0.7989, 0.5587], ["O", 0.2085, 0.305, 0.5549], ["Al", 0.375, 0.6648, 0.4132], ["O", 0.0055, 0.5893, 0.8758], ["O", 0.6397, 0.4462, 0.8546], ["Al", 0.5725, 0.7777, 0.067], ["O", 0.6493, 0.5151, 0.3625], ["O", 0.8336, 0.2627, 0.6048], ["O", 0.2515, 0.0041, 0.4967], ["Al", 0.5634, 0.087, 0.8195], ["Al", 0.2932, 0.6321, 0.9302], ["Al", 0.8169, 0.1668, 0.2617], ["Al", 0.2755, 0.0525, 0.789], ["O", 0.6054, 0.3402, 0.5088], ["O", 0.0816, 0.5374, 0.1237], ["O", 0.6303, 0.5833, 0.6339], ["Al", 0.9638, 0.6409, 0.2012], ["O", 0.0205, 0.1458, 0.509], ["Al", 0.313, 0.7847, 0.7712], ["Al", 0.896, 0.3292, 0.7357], ["O", 0.4181, 0.0902, 0.8013], ["O", 0.9466, 0.6781, 0.5659], ["Dy", 0.0289, 0.5484, 0.6763], ["Dy", 0.2727, 0.8849, 0.0596], ["O", 0.9053, 0.5072, 0.2452], ["O", 0.2485, 0.689, 0.0731], ["Al", 0.7953, 0.8067, 0.1227], ["Al", 0.91, 0.2384, 0.9899], ["O", 0.0838, 0.9346, 0.3422], ["O", 0.6314, 0.2064, 0.7313], ["O", 0.1729, 0.2236, 0.1229], ["O", 0.7601, 0.6722, 0.8429], ["O", 0.6177, 0.4023, 0.0932], ["Al", 0.8969, 0.6883, 0.9178], ["O", 0.4787, 0.9365, 0.5426], ["Al", 0.6235, 0.808, 0.341], ["O", 0.2196, 0.4895, 0.9496], ["Al", 0.2197, 0.0075, 0.3458], ["O", 0.0764, 0.9136, 0.101], ["O", 0.9994, 0.1101, 0.9632], ["Dy", 0.0342, 0.3539, 0.2086], ["O", 0.8904, 0.282, 0.3448], ["O", 0.2161, 0.2542, 0.8826], ["O", 0.5028, 0.7193, 0.3573], ["Dy", 0.3106, 0.2495, 0.2597], ["O", 0.1837, 0.5605, 0.5485], ["Al", 0.1882, 0.2873, 0.7193], ["O", 0.3089, 0.3814, 0.7427], ["O", 0.0052, 0.4176, 0.5093], ["Al", 0.5903, 0.503, 0.5026], ["O", 0.4663, 0.1516, 0.1457], ["Al", 0.1538, 0.1606, 0.9834], ["O", 0.0956, 0.6786, 0.2873], ["O", 0.4342, 0.3584, 0.9926], ["O", 0.3525, 0.7848, 0.9146], ["O", 0.6942, 0.826, 0.9936], ["O", 0.8912, 0.0388, 0.309], ["Al", 0.5375, 0.0396, 0.4498], ["Al", 0.3356, 0.8903, 0.568], ["Al", 0.1824, 0.1508, 0.5258], ["Al", 0.9372, 0.2822, 0.4917], ["O", 0.7774, 0.8289, 0.6892], ["Al", 0.7168, 0.5475, 0.759], ["O", 0.325, 0.597, 0.2813], ["O", 0.4667, 0.3667, 0.2817], ["Dy", 0.0877, 0.7497, 0.4591], ["O", 0.4391, 0.5447, 0.4952], ["O", 0.0014, 0.3583, 0.0052], ["O", 0.6094, 0.1891, 0.9473], ["Dy", 0.7524, 0.4119, 0.2416], ["Al", 0.7465, 0.846, 0.8438], ["O", 0.2247, 0.6569, 0.7766], ["O", 0.2656, 0.9142, 0.7061], ["Al", 0.3148, 0.3783, 0.8955], ["O", 0.901, 0.7865, 0.2515], ["O", 0.6273, 0.9443, 0.7995]]}, "run_times": ["r²SCAN and HSE06 on the channel's crystal in our DFT code (4 atoms): 11 s on 16 vCPUs (Intel Xeon).", "melt and quench of the insulator on the channel with PET-MAD, 10 runs (302 atoms): 867 to 1,705 s each on 16 vCPUs (AMD EPYC, Intel Xeon).", "r²SCAN relaxation of the stack in our DFT code, 10 runs (392 atoms): 361 to 684 s each on 16 vCPUs (AMD EPYC, Intel Xeon).", "melt, quench and vibrations of the glass with PET-MAD, on its energy's gradient, 6 runs (115 atoms): 3,983 to 4,101 s each on 4 vCPUs (AMD EPYC).", "r²SCAN relaxation of the glass in our DFT code, 6 runs (115 atoms): 103 to 271 s each on 16 vCPUs (AMD EPYC, Intel Xeon).", "levels of the glass in our DFT code, once with HSE06 and twice with dielectric-dependent PBE0, 6 runs (115 atoms): 166 to 311 s each on 16 vCPUs (AMD EPYC, Intel Xeon)."]}